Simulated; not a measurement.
{"formula": "Sr2PdZn4Si3", "space_group": "P-4m2", "property": "band gap", "method": {"name": "HSE06, without phonons or spin–orbit coupling", "program": "dft", "known_error": "In our tests HSE06 closed several narrow gaps, of up to 0.3 eV, and an optical one of 0.75 eV. A zero can also be false where the real crystal has a lower symmetry."}, "structure": {"cell": {"a": 4.264, "c": 10.477}, "sites": [["Sr", "2g", 0, 0.5, 0.2496], ["Pd", "1a", 0, 0, 0], ["Zn", "1c", 0.5, 0.5, 0.5], ["Zn", "1d", 0, 0, 0.5], ["Zn", "2g", 0, 0.5, 0.8696], ["Si", "1b", 0.5, 0.5, 0], ["Si", "2g", 0, 0.5, 0.6336]], "relaxed_in": "r²SCAN", "starting_structure": "a calculated one from the Alexandria database"}, "values": {"band_gap_eV": 0.0}, "ground_state": {"method": "r²SCAN", "program": "dft", "energy_above_hull_meV_per_atom": 70, "band_gap_eV": 0.0, "magnetic_order": "none"}, "run_times": {"this_property": ["HSE06 single point with band energies (10 atoms, 147 k-points, bands at 5 k-points): 31 s on 16 vCPUs (AMD EPYC)."]}}